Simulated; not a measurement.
{"formula": "Ti3Ta2Co2", "space_group": "C2/m", "property": "orbital make-up of the electronic states", "method": {"name": "r²SCAN, with Löwdin's projections of the states", "program": "our DFT code", "known_error": "In our tests on 61 crystals, our DFT code and VASP agreed within 0.05 eV on a centre and 1 point on a share nine times in ten, but another choice of orbitals often changes a share by 10 to 60% of itself, and typically moves a centre by 0.1 eV, or by 0.3 for an early metal's d and 0.7 for a metal's p."}, "notes": ["Our DFT code projects the states on free atoms' orbitals, made orthogonal by Löwdin's method, and our own script averages over energy, so counts and shares are approximate.", "A shell's centre is the mean energy of the middle 80% of its filled states, over all its element's atoms, and its marks are the means around their 10% and 90% points. Its count includes its share of the bonds, so a formally empty shell has one too.", "Energies are from the Fermi level, and states are counted down to −12 eV, or −17 for Ti 3d and Ta 5d. A shell may have gaps between its marks, so its centre is a mean and needn't be a level. Weight in a distant band can pull a mark far out, and the centre too.", "Densities of states are of both spins, and are converged to about 5%, except beside narrow peaks and in dips. Those at the Fermi level are averaged over about 0.1 eV, so beside a steep edge they take in its tail.", "The rest of the states lies in shells that aren't named, such as most elements' outer s, or in no orbital, as between the atoms. Most metals' empty p shells aren't projected on, so their neighbours' counts and shares take in part of that weight.", "These states are calculated without spin–orbit coupling, which would split Ta 5d.", "The remaining notes are on the crystal's structure and ground state.", "r²SCAN puts the magnetic metals Cr, Fe and Co too low in energy beside many of their compounds, so one that has been made can seem unstable, most of all where that element is among its competing phases.", "r²SCAN can give a metal moments that are too large, or that the real one lacks, and can choose the wrong order."], "caution": "The crystal's structure or ground state is in some doubt; see the notes after the results.", "values": {"filled_shells": {"Ti 3d": {"electrons_per_atom": 2.9, "centre_eV": -1.9, "lower_mark_eV": -3.7, "upper_mark_eV": -0.4}, "Ta 5d": {"electrons_per_atom": 4.1, "centre_eV": -2.11, "lower_mark_eV": -4.0, "upper_mark_eV": -0.5}, "Co 3d": {"electrons_per_atom": 7.9, "centre_eV": -2.45, "lower_mark_eV": -3.6, "upper_mark_eV": -1.2}}, "states_at_the_fermi_level_per_eV_per_atom": 0.59, "mean_states_per_eV_per_atom_in_ranges_from_the_fermi_level": {"−1.5 to 0 eV": 0.99, "−0.3 to 0 eV": 0.69, "0 to 0.3 eV": 0.68, "0 to 1.5 eV": 1.16}, "shares_at_the_fermi_level_percent": {"Ti 3d": 40, "Ta 5d": 26, "Co 3d": 17, "the rest": 17}, "states_at_the_fermi_level_per_eV_per_atom_of_its_element": {"Ti 3d": 0.56, "Ta 5d": 0.55, "Co 3d": 0.35}}, "structure": {"cell": {"a": 10.346, "b": 2.955, "c": 7.748, "beta": 115.08}, "sites": [["Ti", "2a", 0, 0, 0], ["Ti", "4i", 0.1101, 0, 0.4445], ["Ta", "4i", 0.3438, 0, 0.1733], ["Co", "4i", 0.3356, 0, 0.762]], "relaxed_in": "r²SCAN", "starting_structure": "a calculated one from the Alexandria database"}, "ground_state": {"method": "r²SCAN", "program": "our DFT code", "energy_above_hull_meV_per_atom": 100, "magnetic_order": "ferromagnetic", "kind_of_order_is_decided_in_this_method": false}, "notes_on_the_results": {"notes": ["Within 1.5 eV of the Fermi level the density of states, per eV and atom and averaged over about 0.1 eV, is highest (1.57) at +1.35 eV. Within 1.5 eV of the Fermi level it is lowest (0.59) at the Fermi level.", "The remaining notes are on the crystal's structure and ground state.", "The magnetic order is undecided, since the lowest states are too close to rank with confidence."]}, "run_times": {"this_property": ["Our DFT code, r²SCAN single point with density of states (7 atoms, 13×13×13 k-mesh, 24×24×24 k-mesh for the density of states, spin-polarised): 5.2 min on 16 vCPUs (AMD EPYC)."]}}